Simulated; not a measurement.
{"formula": "BaZnAs2O7", "space_group": "P2_1/c", "property": "Bader charges", "method": {"name": "r²SCAN, with Bader's analysis of the density", "program": "our DFT code", "known_error": "In our tests on over 100 crystals, our DFT code's and VASP's mean charges of an element differed by 0.01 e in the median, and by about 0.3 e at most, in perchlorates, where our DFT code's match a calculation with all the electrons."}, "notes": ["Sites are numbered by element in the order of the structure's list, and are given only where an element's atoms differ by 0.05 e or more.", "A Bader charge is not an oxidation state: in a salt it's usually smaller, and in an alloy it also counts how the atoms share the space.", "Our own script averages the atoms' charges, and gives any maximum of the density on a bond between two like atoms of a non-metal or metalloid to those atoms.", "The remaining notes are on the crystal's structure and ground state.", "The gap in r²SCAN is typically 20 to 30% too narrow, by our tests."], "values": {"mean_charges_e": {"Ba": 1.69, "Zn": 1.41, "As": 2.82, "O": -1.25}, "charges_of_unlike_sites_e": {"O1": -1.24, "O2": -1.27, "O3": -1.26, "O4": -1.27, "O5": -1.21, "O6": -1.24, "O7": -1.25}, "mean_basin_volumes_Å3": {"Ba": 23.9, "Zn": 10.4, "As": 7.7, "O": 15.8}}, "structure": {"cell": {"a": 5.644, "b": 8.556, "c": 14.504, "beta": 112.8}, "sites": [["Ba", "4e", 0.0019, 0.1529, 0.2855], ["Zn", "4e", 0.282, 0.1488, 0.6129], ["As", "4e", 0.3418, 0.6857, 0.0133], ["As", "4e", 0.4066, 0.5333, 0.6574], ["O", "4e", 0.0913, 0.6637, 0.9038], ["O", "4e", 0.1595, 0.5607, 0.6902], ["O", "4e", 0.307, 0.5913, 0.1093], ["O", "4e", 0.3239, 0.1211, 0.7639], ["O", "4e", 0.3276, 0.6133, 0.5375], ["O", "4e", 0.3642, 0.1515, 0.4854], ["O", "4e", 0.4821, 0.1536, 0.1486]], "relaxed_in": "r²SCAN", "starting_structure": "a measured one from the Crystallography Open Database"}, "ground_state": {"method": "r²SCAN", "program": "our DFT code", "energy_above_hull_meV_per_atom": 0, "magnetic_order": "none"}, "run_times": {"this_property": ["Our DFT code, r²SCAN single point with Bader charges (44 atoms, 60 k-points): 34 s on 16 vCPUs (AMD EPYC)."]}}